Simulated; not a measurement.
{"formula": "Ag6VF12", "space_group": "R-3", "property": "surface energy and band edges", "of": {"face": "(1 0 -1 1)", "termination": "AgF2, with Ag at 0.57 Å beneath it as cut"}, "method": {"name": "r²SCAN on a slab", "program": "dft", "known_error": "Magnets with a gap are untested, and on ten faces of other crystals ionisation energies were on average 0.8 eV too low in r²SCAN and 0.4 eV off in HSE06, and up to 1.7 and 1.1 too low."}, "notes": ["Those differ slightly, which adds to the error of any difference between the runs, and can by itself fail a check.", "The slab was started in the crystal's magnetic order, and no other was tried at the face.", "The moments are sizes, for each element's outermost atoms, however deep those lie. Each is within a sphere whose radius is about 0.4 of its atom's shortest bond, so a change in that bond at the face changes the value by that alone.", "The cut breaks 18.3 Ag–F (2.44 to 2.55 Å) bonds per nm², for the two new faces together.", "The slab's atoms weren't shaken in DFT, so any distortion that orders the orbitals at the face may have been missed. In our tests with a U on six faces whose ions have a choice of orbitals, shaking lowered two surface energies, by 12 and 23%.", "The slab is bare and stoichiometric. A learned potential (PET-OMat) chose its cut and starting positions, from which r²SCAN relaxed it, with its middle held. A reconstruction may have been missed.", "The remaining notes are on the crystal's structure and ground state.", "r²SCAN can choose the wrong magnetic order, or give one to a crystal that really has none."], "caution": "The crystal's structure or ground state is in some doubt; see the notes after the results.", "values": {"surface_energy_J_per_m2": 0.32, "ionisation_energy_eV": 6.29, "electron_affinity_eV": 6.15, "gap_at_face_eV": 0.14, "tensile_surface_stress_averaged_over_directions_N_per_m": -0.1, "outer_atoms_move_out_from_slab_middle_A": {"F": -0.15, "Ag": -0.16}, "moment_within_spheres_of_topmost_atoms_μB": {"V": 0.41}, "their_moment_within_spheres_in_the_crystal_μB": {"V": 0.44}}, "structure": {"cell": {"a": 10.059, "c": 9.726}, "sites": [["Ag", "18f", 0.0363, 0.2471, 0.6485], ["V", "3a", 0, 0, 0], ["F", "18f", 0.0169, 0.2276, 0.3947], ["F", "18f", 0.0501, 0.1683, 0.8949]], "relaxed_in": "r²SCAN", "starting_structure": "a calculated one from the Alexandria database", "slab": {"atoms": 114, "thickness_A": 19.5, "surface_cell": {"a": 8.7, "b": 10.06, "gamma": 90.0}}}, "ground_state": {"method": "r²SCAN", "program": "dft", "energy_above_hull_meV_per_atom": 17, "magnetic_order": "antiferromagnetic"}, "notes_on_the_results": {"notes": ["HSE06 finds no gap in the crystal.", "The remaining notes are on the crystal's structure and ground state.", "Without a U, the gap in r²SCAN of a compound with moments on an open d shell can be several times too narrow."]}, "run_times": {"this_property": ["The learned potential PET-OMat, first guess at the structure, which DFT may not use (38 atoms): 10 s on 4 vCPUs (AMD EPYC).", "The learned potential PET-OMat, screening and relaxations of candidate slabs, 5 runs: from 13 s (at most 96 atoms) to 12 min (at most 180 atoms, 9 faces) on 16 vCPUs, summing to 23 min.", "r²SCAN relaxation in a fixed cell, 8 runs (spin-polarised, cell with vacuum): from 76 s (76 atoms, 9 k-points, 5 steps) to 14 min (152 atoms, 15 k-points, 6 steps) on 16 vCPUs (AMD EPYC), summing to 38 min.", "r²SCAN single point, 10 runs (spin-polarised): from 13 s (38 atoms, 54 k-points) to 27 min (152 atoms, 35 k-points, cell with vacuum) on 16 vCPUs (AMD EPYC), summing to 47 min.", "r²SCAN single point with band energies, 5 runs (spin-polarised): from 8 s (38 atoms, 3×3×3 k-mesh, bands at 1 k-point) to 28 min (152 atoms, 35 k-points, bands at 17 k-points, cell with vacuum) on 16 vCPUs (AMD EPYC), summing to 42 min.", "HSE06 single point with band energies, 2 runs (38 atoms, 3×3×3 k-mesh, spin-polarised): 21 min (bands at 3 k-points) and 2.2 h (bands at 14 k-points) on 32 vCPUs.", "PBEsol+U single point (38 atoms, 9 k-points, spin-polarised): 26 s on 4 vCPUs (AMD EPYC).", "PBEsol+U search for the lowest filling of the orbitals (38 atoms, 9 k-points, spin-polarised, light settings): 4.5 min on 16 vCPUs (AMD EPYC).", "PBEsol+U single point (38 atoms, 9 k-points, spin-polarised): 23 s on 4 vCPUs (AMD EPYC).", "HSE06 single point with band energies, 2 runs (38 atoms, 3×3×3 k-mesh, spin-polarised): 2.9 min (bands at 3 k-points) and 4.5 min (bands at 15 k-points) on 32 vCPUs (AMD EPYC).", "Together these used 127 vCPU-hours.", "These runs were for 3 cuts of its faces together."]}}